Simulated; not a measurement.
{"formula": "Fe11Ge5", "space_group": "P4/mmm", "property": "electric field gradients and quadrupole couplings", "method": {"name": "r²SCAN", "program": "dft", "known_error": "In our tests on 74 crystals, none a known magnet or with a U, 83 quadrupole couplings lay typically 10% from the measured ones, but small ones can be far off, and in four salts with nearly degenerate d orbitals Fe's Mössbauer splittings were mostly 1.6 to 3 times too large."}, "notes": ["The gradients are those of the magnetic state, whose order, uneven filling of the orbitals or slight distortion can give a site a gradient or an asymmetry that the structure's symmetry forbids. An NQR line leaves out the hyperfine field of that order, which would split it.", "The remaining notes are on the crystal's structure and ground state.", "r²SCAN puts the magnetic metals Cr, Fe and Co too low in energy beside many of their compounds, so one that has been made can seem unstable, most of all where that element is among its competing phases.", "r²SCAN can give a metal moments that are too large, or that the real one lacks, and can choose the wrong order."], "caution": "Some of these results are doubtful; see the notes after them.", "structure": {"cell": {"a": 5.215, "c": 7.402}, "sites": [["Fe", "1a", 0, 0, 0], ["Fe", "2e", 0, 0.5, 0.5], ["Fe", "8r", 0.2499, 0.2499, 0.2513], ["Ge", "1b", 0, 0, 0.5], ["Ge", "1c", 0.5, 0.5, 0], ["Ge", "1d", 0.5, 0.5, 0.5], ["Ge", "2f", 0, 0.5, 0]], "relaxed_in": "r²SCAN", "starting_structure": "a guess, made by putting other elements into another crystal's structure, and relaxing or resizing it with learned potentials"}, "values": {"sites": null}, "ground_state": {"method": "r²SCAN", "program": "dft", "energy_above_hull_meV_per_atom": 113, "magnetic_order": "ferromagnetic"}, "notes_on_the_results": {"notes": ["The gradients are for atoms at rest. Vzz is the tensor's principal value of largest size, in 10²¹ V/m², and η its asymmetry. C_Q is the size of eQVzz/h, for ⁷³Ge, which has spin 9/2 and Q = −196 mb (Stone, IAEA, INDC(NDS)-0833, 2021). A site's number counts its element's sites in the structure's order. None is given as a value, since a gradient at Ge didn't settle.", "At Ge1, Vzz = +1.36 along c and η = 0, so ⁷³Ge has C_Q = 6.43 MHz and its highest NQR line at 1.07 MHz. A coarser mesh of k-points changes it by 8%.", "At Ge2, Vzz = −7.72 along c and η = 0, so ⁷³Ge has C_Q = 36.6 MHz and its highest NQR line at 6.10 MHz. A coarser mesh of k-points changes it by 5%.", "The gradient at Ge3 didn't settle, since its Vzz of about +0.36 changes by 0.28 on a coarser mesh of k-points.", "At Ge4, Vzz = +7.63 at right angles to c (towards a neighbouring Ge) and η = 0.37, so ⁷³Ge has C_Q = 36.2 MHz and its highest NQR line at 5.96 MHz.", "By Löwdin's projections, Ge1's p orbital along the axis of Vzz holds 1.14 electrons, and the two across it 1.15 each on average; Ge2's p orbital along the axis of Vzz holds 1.22 electrons, and the two across it 0.94 each on average; Ge4's p orbital along the axis of Vzz holds 0.91 electrons, and the two across it 1.19 each on average. These counts move charge from anions to cations, so they compare only between sites with like neighbours, and to about 0.03 electron. In our tests such counts followed large changes of a gradient, but not always those of about 10%.", "Vzz at other sites: Fe1 −4.56, Fe2 −4.75, Fe3 +3.21.", "At another element's site that isn't called unsure, a coarser mesh of k-points may change the gradient by up to a quarter, or by 0.04 × 10²¹ V/m² where it is small.", "The remaining notes are on the crystal's structure and ground state.", "The crystal's relaxation began in space group Pm-3m with 16 atoms in the primitive cell, and didn't keep that symmetry."]}, "run_times": {"this_property": ["r²SCAN single point with electric field gradients, 2 runs (32 atoms, spin-polarised): 69 s (128 k-points) and 1.9 min (256 k-points) on 16 vCPUs (AMD EPYC).", "r²SCAN single point (32 atoms, 216 k-points, spin-polarised): 2.0 min on 16 vCPUs (AMD EPYC).", "Together these used 81 vCPU-minutes."]}}